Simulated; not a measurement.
{"formula": "Mg2BN2Br", "space_group": "C2/c", "property": "dielectric response", "method": {"name": "r²SCAN perturbation theory, at 0 K", "program": "dft", "known_error": "In our tests against measurements, in r²SCAN, electronic permittivities of main-group and closed-shell compounds were typically 4% too high (65 crystals), and static ones under 20 were 4% off (85, mostly measured at room temperature)."}, "notes": ["The indices and the reflectance, at normal incidence, hold well below the gap and above the vibrations, and the polarisability is by Clausius and Mossotti's relation. A single permittivity is a mean over directions, and the single index and the reflectance follow from the mean electronic permittivity. The principal indices are listed lowest first, and the birefringence is their spread.", "Tensors have x along a and y in the plane of a and b, and a Born tensor is that of the atom at its site's listed position, with a row for each direction of the field.", "The listed frequencies are harmonic, at Γ and transverse, with each degenerate set given once. Stability away from Γ wasn't calculated.", "The remaining notes are on the crystal's structure and ground state.", "The gap in r²SCAN is typically 20 to 30% too narrow, by our tests."], "structure": {"cell": {"a": 9.143, "b": 6.618, "c": 6.49, "beta": 109.36}, "sites": [["Mg", "8f", 0.2421, 0.1029, 0.1637], ["B", "4e", 0, 0.8869, 0.25], ["N", "8f", 0.1549, 0.1126, 0.822], ["Br", "4e", 0, 0.3693, 0.25]], "relaxed_in": "r²SCAN", "starting_structure": "a calculated one from the Materials Project"}, "values": {"static_permittivity": 9.03, "electronic_permittivity": 3.49, "ionic_permittivity": 5.54, "refractive_index": 1.87, "principal_refractive_indices": [1.783, 1.843, 1.975], "birefringence": 0.191, "reflectance_below_the_gap": 0.092, "electronic_polarisability_Å3_per_formula_unit": 10.0, "static_permittivity_tensor": [[11.5, 0, 0.24], [0, 7.92, 0], [0.24, 0, 7.66]], "electronic_permittivity_tensor": [[3.85, 0, 0.18], [0, 3.4, 0], [0.18, 0, 3.23]], "born_charges_e": [{"site": "Mg", "mean": 2.11, "tensor": [[2.37, 0.03, 0.11], [-0.19, 2.05, -0.14], [0.06, -0.05, 1.9]]}, {"site": "B", "mean": 1.35, "tensor": [[2.83, 0, 0.94], [0, 0.62, 0], [0.95, 0, 0.6]]}, {"site": "N", "mean": -2.18, "tensor": [[-3.03, -0.1, -0.52], [0.01, -1.75, -0.11], [-0.49, -0.12, -1.76]]}, {"site": "Br", "mean": -1.21, "tensor": [[-1.52, 0, -0.11], [0, -1.23, 0], [-0.09, 0, -0.88]]}], "infrared_active_frequencies_cm-1": [67, 148, 153, 164, 226, 292, 384, 433, 443, 460, 476, 629, 629, 1080, 1750], "permittivity_that_each_adds": [0.95, 0.78, 1.62, 0.31, 0.35, 0.04, 0.43, 0.13, 0.19, 0.23, 0.02, 0.23, 0.15, 0.0, 0.12], "other_optical_frequencies_cm-1": [72, 93, 106, 130, 149, 172, 235, 267, 285, 380, 384, 455, 491, 499, 636, 650, 1085, 1757], "highest_polar_longitudinal_frequency_cm-1": 1832}, "ground_state": {"method": "r²SCAN", "program": "dft", "energy_above_hull_meV_per_atom": 6, "magnetic_order": "none"}, "notes_on_the_results": {"notes": ["Of the 5.54 that the ions add to the mean permittivity, 1.62 comes from the vibration at 153 cm⁻¹ (kinetic energy 50% Mg and 45% Br), 0.95 from that at 67 cm⁻¹ (52% Br, 29% Mg and 14% N) and 0.78 from that at 148 cm⁻¹ (48% Br and 42% Mg). The polar vibrations' mean frequency, weighted by what each adds and taken over inverse squares, is 127 cm⁻¹.", "The lowest optical vibration's kinetic energy is 52% Br, 29% Mg and 14% N, and the highest one's 72% B and 28% N.", "The structure's symmetry forbids piezoelectricity."]}, "run_times": {"this_property": ["r²SCAN DFPT Γ-point phonons, permittivity and Born charges with their ground state (12 atoms, 48 k-points, further k-points of its own for the field's response): 28 s on 16 vCPUs (Intel Xeon)."]}}